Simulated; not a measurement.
{"formula": "CaPdGa4", "space_group": "Pmma", "property": "plasma frequency and Fermi velocity", "method": {"name": "r²SCAN", "program": "The DFT code and BoltzTraP2 26.3.1", "known_error": "In our tests on 28 metals, its plasma frequencies missed the measured ones by 13% in the median and were mostly too high, most of all in the magnets Fe and FeSn, at 1.7 and 2.6 times the measured."}, "notes": ["BoltzTraP2 interpolated the bands from 420 irreducible k-points. The sums over the Fermi surface are at 300 K, without spin–orbit coupling. The plasma frequency is Drude's, unscreened. All electrons are taken to have one mean free path λ, which isn't calculated. Correlations that make electrons heavier are left out."], "caution": "The crystal's structure or ground state is in some doubt; see the notes after the results.", "values": {"plasma_frequency_eV": 4.52, "rms_fermi_velocity_1e5_m_per_s": 6.57, "resistivity_times_mean_free_path_1e-16_ohm_m2": 17.4, "lowest_plasma_frequency_eV": 4.29, "highest_plasma_frequency_eV": 4.72, "resistivity_times_mean_free_path_along_best_axis_1e-16_ohm_m2": 16.8, "resistivity_times_mean_free_path_along_worst_axis_1e-16_ohm_m2": 18.7}, "structure": {"cell": {"a": 7.713, "b": 4.087, "c": 7.076}, "sites": [["Ca", "2e", 0.25, 0, 0.3798], ["Pd", "2e", 0.25, 0, 0.7961], ["Ga", "2a", 0, 0, 0], ["Ga", "2f", 0.25, 0.5, 0.0615], ["Ga", "4j", 0.0573, 0.5, 0.6885]], "relaxed_in": "r²SCAN", "starting_structure": "a calculated one from the Alexandria database"}, "ground_state": {"method": "r²SCAN", "program": "dft", "energy_above_hull_meV_per_atom": 95, "magnetic_order": "none"}, "notes_on_the_results": {"notes": ["The plasma frequency is 4.72 eV along b, 4.56 along a and 4.29 along c, with a root mean square of 4.52. On their own k-mesh, these sums have 0.34 states per eV and atom at the Fermi level.", "The resistivity times λ is 16.8 × 10⁻¹⁶ Ω m² along b, 16.8 along a and 18.7 along c, with a harmonic mean of 17.4.", "The remaining notes are on the crystal's structure and ground state.", "Another structure of this formula, one built by analogy with a form of CaPdIn₄, in space group Cmcm, lies 50 meV per atom below the crystal."]}, "run_times": {"this_property": ["r²SCAN single point with band energies, 5 runs (12 atoms, 224 k-points): from 16 s (bands at 72 k-points) to 23 s (bands at 320 k-points) on 16 vCPUs (Intel Xeon), summing to 98 s.", "BoltzTraP2, band interpolation and Boltzmann transport, 3 runs (12 atoms, 7 bands): from 8 s (72 irreducible k-points) to 12 s (420 irreducible k-points) on 4 vCPUs (Intel Xeon), summing to 31 s.", "Together these used 28 vCPU-minutes."]}}